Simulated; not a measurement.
{"formula": "Au6ZnGe2", "space_group": "C2/m", "property": "band gap", "method": {"name": "HSE06, without phonons or spin–orbit coupling", "program": "dft", "known_error": "In our tests HSE06 closed several narrow gaps, of up to 0.3 eV, and an optical one of 0.75 eV. A zero can also be false where the real crystal has a lower symmetry."}, "structure": {"cell": {"a": 11.574, "b": 4.738, "c": 7.495, "beta": 127.41}, "sites": [["Au", "4i", 0.1589, 0, 0.8439], ["Au", "4i", 0.3111, 0, 0.3448], ["Au", "4i", 0.4734, 0, 0.1549], ["Zn", "2a", 0, 0, 0], ["Ge", "4i", 0.137, 0, 0.4626]], "relaxed_in": "r²SCAN", "starting_structure": "a calculated one from the Alexandria database"}, "values": {"band_gap_eV": 0.0, "band_gap_with_spin_orbit_eV": null}, "ground_state": {"method": "r²SCAN", "program": "dft", "energy_above_hull_meV_per_atom": 101, "band_gap_eV": 0.0, "band_gap_with_spin_orbit_eV": 0.0, "magnetic_order": "none"}, "notes_on_the_results": {"notes": ["HSE06 with spin–orbit coupling wasn't run, since so plain a metal would have no gap with it either."]}, "run_times": {"this_property": ["HSE06 single point with band energies (9 atoms, 108 k-points, bands at 10 k-points): 34 s on 16 vCPUs (AMD EPYC)."]}}